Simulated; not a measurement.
{"formula": "NpO2(SO4)", "space_group": "P2_1/c", "property": "Mössbauer parameters", "of": {"nucleus": "237Np"}, "method": {"name": "r²SCAN", "program": "dft", "known_error": "In our tests its isomer shifts missed 6 measured ones by 6 mm/s on average, of a range of 92."}, "notes": ["The parameters are for atoms at rest. They are calculated with harder PAW data than usual. Velocities are for the γ ray of 59.54 keV. They are calculated without the U, on the structure and in the magnetic order that r²SCAN+U gave. The coupling is eQVzz, for the ground level's tabulated quadrupole moment Q of +3886 mb (Stone, IAEA, INDC(NDS)-0833, 2021).", "The isomer shift is against NpAl₂, from the density at the nucleus by a straight line that is fitted to the measured shifts of 6 sites. So few sites, of which only one is in a metal, make the known error itself unsure. The one of Np(VI) was missed by 16 mm/s when it was left out of the fit. We haven't compared this nucleus's calculated couplings with measured ones.", "Spin–orbit coupling is left out, which can move the gradients at and beside Np. In our tests it moved some heavy elements' by next to nothing, and Bi's in Bi₂Se₃ by over half.", "The gradients are those of the magnetic state, whose order, uneven filling of the orbitals or slight distortion can give a site a gradient or an asymmetry that the structure's symmetry forbids.", "The remaining notes are on the crystal's structure and ground state.", "The ground state's moments on neptunium are the spins alone, without the orbital moments that spin–orbit coupling brings. The real moments on neptunium, and their order, may be quite different, or they may vanish.", "With spin–orbit coupling a gap in r²SCAN+U is usually too narrow, so it needn't be nearer the real one than the gap without.", "r²SCAN+U can choose the wrong magnetic order, or give one to a crystal that really has none."], "caution": "The crystal's structure or ground state is in some doubt; see the notes after the results.", "values": {"sites": {"Np": {"isomer_shift_mm_per_s": -43, "quadrupole_coupling_mm_per_s": null}}}, "structure": {"cell": {"a": 6.756, "b": 5.84, "c": 12.817, "beta": 102.58}, "sites": [["Np", "4e", 0.1859, 0.2326, 0.337], ["S", "4e", 0.2788, 0.5408, 0.1044], ["O", "4e", 0.107, 0.5323, 0.7739], ["O", "4e", 0.1097, 0.7056, 0.0953], ["O", "4e", 0.2575, 0.4932, 0.398], ["O", "4e", 0.2463, 0.1571, 0.6702], ["O", "4e", 0.2885, 0.0405, 0.4969], ["O", "4e", 0.4698, 0.656, 0.1531]], "relaxed_in": "r²SCAN+U (U = 1 eV on Np)", "starting_structure": "a guess, made by putting other elements into another crystal's structure, and relaxing or resizing it with learned potentials"}, "ground_state": {"method": "r²SCAN+U", "program": "dft", "energy_above_hull_meV_per_atom": 0, "magnetic_order": "ferromagnetic", "kind_of_order_is_decided_in_this_method": false}, "notes_on_the_results": {"notes": ["At Np the calculation gives a quadrupole coupling eQVzz of +218.54 mm/s, from Vzz = +112 towards a neighbouring O and η = 0.30, with Vzz in 10²¹ V/m².", "No quadrupole coupling is given as a value, since the f shell may be partly filled, and this calculation can't be relied on for which of its orbitals are filled.", "No hyperfine field is given, since at Np it usually comes mostly from the 5f electrons' orbital moment, which needs spin–orbit coupling.", "The remaining notes are on the crystal's structure and ground state.", "The magnetic order is undecided, since the lowest states are too close to rank with confidence.", "The gap depends on the order: in r²SCAN+U and on the same k-points, another state, with opposed spins and no net moment, has a gap that is 0.07 eV wider.", "The electrons with a U may settle in several states, and this is the lowest that a search found in this cell."]}, "run_times": {"this_property": ["r²SCAN single point, 2 runs (32 atoms, spin-polarised): 71 s (24 k-points) and 3.1 min (105 k-points) on 16 vCPUs (Intel Xeon).", "r²SCAN single point with electric field gradients (32 atoms, 105 k-points, spin-polarised, 800 eV cutoff): 3.0 min on 16 vCPUs (Intel Xeon).", "Together these used 2.0 vCPU-hours."]}}